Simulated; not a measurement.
{"formula": "Na2MnCl4", "space_group": "Pbam", "property": "lattice thermal conductivity", "of": {"temperature_K": 600}, "method": {"name": "the phonons' Boltzmann equation with three-phonon, four-phonon and isotope scattering but none by spins, and wave-like tunnelling between branches, on forces from r²SCAN+U", "program": "The DFT code, phono3py 4.13 and FourPhonon 1.3, with our own scripts for the force constants", "known_error": "In our tests near 300 K, some in PBEsol, crystals that were too anharmonic for this method or had imaginary modes came out at 0.3 to 4 times the measured value."}, "notes": ["The forces are those of the antiferromagnetic state that was calculated, at 0 K. Heat that the spins carry is left out, and so is their scattering of phonons. That scattering would lower the lattice's part, above all where the spins are disordered. In our test at 300 K, MnF₂, MnO and MnTe, and NiO and Fe₂O₃ with a U, came out at 0.7 to 1.4 times their measured conductivities, but Cr₂O₃ at 3.4 times.", "An element's sites are numbered in the order in which the structure lists them.", "Wavevectors q are in the reciprocal axes of the conventional cell.", "The remaining notes are on the crystal's structure and ground state.", "A real form can lie above another if it is made at high pressure or temperature. DFT can also misrank two forms, as r²SCAN puts rutile above anatase, and hcp Co above bcc.", "In our tests on five chlorides and bromides, the gap in r²SCAN with a U was up to 1.5 eV too narrow.", "r²SCAN+U can choose the wrong magnetic order, or give one to a crystal that really has none."], "caution": "Some of these results are doubtful; see the notes after them.", "structure": {"cell": {"a": 6.918, "b": 11.899, "c": 3.845}, "sites": [["Na", "4g", 0.086, 0.319, 0], ["Mn", "2b", 0, 0, 0.5], ["Cl", "4g", 0.2405, 0.044, 0], ["Cl", "4h", 0.1223, 0.8018, 0.5]], "relaxed_in": "r²SCAN+U (U = 1.7 eV on Mn)", "starting_structure": "a measured one from the Crystallography Open Database"}, "values": {"conductivity_W_per_m_K": null}, "ground_state": {"method": "r²SCAN+U", "program": "dft", "energy_above_hull_meV_per_atom": 8, "magnetic_order": "antiferromagnetic", "kind_of_order_is_decided_in_this_method": false}, "notes_on_the_results": {"notes": ["The conductivity isn't settled, since in displacements as large as thermal motion's at 600 K the cubic forces are 38.6% of the harmonic ones, and we trust force constants of the lattice at rest only up to 30%. The fitted force constants give no imaginary phonon.", "Its phonons' widths are on average 18.2% of their frequencies, counting none as over 100%, where we trust this perturbation theory only up to 8%. Without four-phonon scattering, whose calculated rates are unsure once they are so high, the mean width would be 10.7%. The solution itself came to 0.69 W/(m K), as a mean over directions. That and the figures below may be far off, and count as no values. In our tests, crystals that were too anharmonic mostly came out at 0.4 to 0.9 times their measured conductivities, but CuI at 4 times. The force constants were fitted to the forces in 100 randomly displaced supercells, with Born charges found by perturbation theory with PBEsol+U, on the crystal as relaxed in that, with a U of 3.9 eV on Mn.", "By direction, the solution came to 0.60 W/(m K) along a, 0.60 along b and 0.87 along c.", "The heat capacity is 1.81 MJ/(m³ K). In displacements as large as classical thermal motion's, the cubic forces are 39% of the harmonic ones. The strongest bonds set that figure, which says little of a loosely held atom. Over all the modes, most of which carry little heat, the phonons' widths are on average 18.2% of their frequencies, and would be 10.7% without four-phonon scattering. Four-phonon collisions make 27% of the scattering of those that carry the heat.", "Half of the heat is carried by phonons below 46 cm⁻¹, and nine tenths below 166, in a spectrum that reaches 280. Half is carried by free paths of over 2.1 nm, in modes that hold 1.5% of the heat capacity. Half is carried by phonons that are faster than 2.1 km/s, and half by those that live longer than 1.00 ps. These medians follow whichever modes still carry the heat, so more scattering can raise them.", "By frequency, in steps of 20 cm⁻¹ from zero, the shares of the heat are 13, 29, 18, 10, 6, 5, 4, 4, 4 and 3%, with 5% above 200. By branch, counted from the lowest at each wavevector, the first 6 carry 17, 22, 18, 5, 5 and 3%, and the other 36 together 29%.", "These are the 8 modes with the largest shares of the heat on this mesh of 525 wavevectors, each with its number of equivalent wavevectors, its frequency, speed and lifetime, and their joint share: branch 3 at q = (0, 0, 1/15), ×2, 26 cm⁻¹, 4.5 km/s, 6.7 ps, 3.5%; branch 2 at q = (0, 1/5, 0), ×2, 15 cm⁻¹, 2.6 km/s, 17 ps, 2.7%; branch 2 at q = (0, 0, 1/15), ×2, 15 cm⁻¹, 2.6 km/s, 15 ps, 2.7%; branch 3 at q = (0, 1/5, 1/15), ×4, 36 cm⁻¹, 4.3 km/s, 2.8 ps, 2.3%; branch 3 at q = (0, 1/5, 0), ×2, 22 cm⁻¹, 3.8 km/s, 6.0 ps, 2.2%; branch 1 at q = (0, 1/5, 1/15), ×4, 17 cm⁻¹, 2.1 km/s, 9.5 ps, 1.9%; branch 2 at q = (1/7, 1/5, 1/15), ×8, 28 cm⁻¹, 2.6 km/s, 3.2 ps, 1.9%; branch 3 at q = (1/7, 1/5, 1/15), ×8, 44 cm⁻¹, 3.9 km/s, 1.3 ps, 1.6%. The modes nearest Γ also stand for the longer waves that the mesh misses, so their shares, and those of the lowest frequencies, depend on the mesh. The four-phonon rates are sampled at random, so the lifetime and share of a mode that is scattered mostly that way can be far off.", "It would be 21% higher without four-phonon scattering, the same with one isotope of each element, and the same by relaxation times, which treat every collision as resisting the flow. Tunnelling between modes gives 52% of it, or 0.36 W/(m K), which is left out of the shares of the heat above. Our own correction for the longest sound waves, which phono3py's mesh samples poorly, gives 6% of the conductivity. In grains of 100 nm, whose walls scatter every phonon, it is 0.67 W/(m K), or 97% as much. That includes 0.36 W/(m K) of tunnelling, which was calculated again with the walls' scattering added to the modes' widths. Of the heat in those grains, tunnelling aside, half is carried below 52 cm⁻¹ and nine tenths below 171, and the lowest three branches carry 55%. With tunnelling, the conductivity within such a grain is 0.59 W/(m K) along a, 0.58 along b and 0.84 along c. Tunnelling isn't calculated again for the mean values without four-phonon scattering and with one isotope of each element, but is held at 0.36 W/(m K).", "By the fitted force constants, the lowest optical mode at Γ is 57 cm⁻¹, moving the atoms mostly along a, with 56% of its kinetic energy on Cl (48% on Cl1), 32% on Mn and 12% on Na; and the lowest mode of the waves that double the cell, at q = (0, 1/2, 0), is 32 cm⁻¹, moving the atoms mostly along a, with 58% of its kinetic energy on Cl (29% on Cl1 and 29% on Cl2), 22% on Mn and 19% on Na. Under 40 cm⁻¹ the fit can be off by tens of cm⁻¹, and can hide a weak instability. A mode can be low because its atoms are heavy, so these shares needn't show which atom is held most loosely.", "At 600 K its phonons are strongly damped. Heat then also shifts their frequencies, which is left out, and can change the value by a third or more.", "A separate calculation of its harmonic spectrum, by frozen waves, found no imaginary mode at its own wavevectors.", "The remaining notes are on the crystal's structure and ground state.", "The crystal lies 8 meV per atom above another structure of this formula, one from Alexandria in space group Cmmm.", "The magnetic order is undecided, since the lowest states are too close to rank with confidence.", "The gap depends on the order: in r²SCAN+U and on the same k-points, another state, with a net moment of 5.0 μB per formula unit, has a gap that is 0.11 eV narrower."]}, "run_times": {"this_property": ["Drawing of randomly displaced supercells: 1 s on 4 vCPUs (AMD EPYC).", "r²SCAN+U single point, 104 runs (spin-polarised): from 7 s (56 atoms, 2 k-points) to 22 s (70 atoms, 4 k-points) on 16 vCPUs, summing to 21 min.", "PBEsol+U single point (14 atoms, 30 k-points, spin-polarised): 8 s on 4 vCPUs (AMD EPYC).", "PBEsol+U single point (14 atoms, 120 k-points, spin-polarised): 10 s on 16 vCPUs (AMD EPYC).", "PBEsol+U relaxation (14 atoms, 30 k-points, spin-polarised, 5 steps): 7 s on 16 vCPUs (AMD EPYC).", "PBEsol+U single point with band energies, 4 runs (14 atoms, 120 k-points, spin-polarised): from 10 s (bands at 17 k-points) to 23 s (bands at 87 k-points) on 16 vCPUs, summing to 58 s.", "PBEsol+U DFPT permittivity and Born charges with their ground state (14 atoms, 30 k-points, further k-points of its own for the field's response, spin-polarised): 26 s on 16 vCPUs (AMD EPYC).", "phono3py and FourPhonon, phonon Boltzmann transport with three-phonon scattering and randomly sampled four-phonon processes, after a fit of force constants to given forces (14 atoms, 525 three-phonon q-points): 3.8 min on 16 vCPUs (AMD EPYC).", "Together these used 7.1 vCPU-hours."]}}